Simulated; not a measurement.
{"formula": "Cu2HgSiTeS3", "space_group": "Cm", "property": "point defect", "of": {"defect": "Al on Si's site"}, "method": {"name": "HSE06 supercell at one k-point, with the atoms held where r²SCAN left them after a search in PBEsol, and corrected for its size", "program": "VASP 6.6.1, with our DFT code for the band gap and the permittivities, our DFT code for the step to the valence-band top, and pydefect 0.10.1 for the correction", "known_error": "Only two deep acceptors' levels were checked, which were 0.06 and 0.13 eV deeper than measured. Any check of this hybrid's levels against measurement, here or in the notes, used r²SCAN's step from the supercell's highest filled level to the valence-band top. None was repeated with the hybrid's own step, which is used here. That step is calculated in our DFT code, and is taken to be the same in VASP."}, "notes": ["Charges from +1 to −1 were calculated, in a supercell of 48 atoms whose images lie 10.3 Å apart. There, at one mean-value k-point, away from Γ, VASP relaxed eight defect structures with PBEsol, and then, with r²SCAN, the best at each charge that the defect held. A relaxation stops, often at its first step in the second functional, once it is predicted to gain under 4 meV more in the first or 8 meV in the second, and that gain is counted. One that runs out of steps may have up to 50 meV left. The size correction (after Kumagai and Oba) uses a static permittivity of 12 to 21 by axis.", "Only the nearest neighbours are listed, so longer bonds may be left out.", "The remaining notes are on the crystal's structure and ground state.", "r²SCAN puts Cu's and Ag's filled d levels too high, so such a compound's gap is typically 0.6 to 1.1 eV too narrow, and can close."], "caution": "Some of these results are doubtful; see the notes after them.", "values": {"host_band_gap_eV": 1.21, "stable_charges": [0, -1], "transition_levels": [{"charges": "0/-1", "above_valence_band_eV": null, "below_conduction_band_eV": null}]}, "structure": {"cell": {"a": 8.026, "b": 7.975, "c": 6.559, "beta": 125.86}, "sites": [["Cu", "4b", 0, 0.2242, 0], ["Hg", "2a", 0.4974, 0, 0.4831], ["Si", "2a", 0.9566, 0, 0.454], ["Te", "2a", 0.341, 0, 0.7563], ["S", "2a", 0.8876, 0, 0.7272], ["S", "4b", 0.348, 0.2834, 0.2122]], "relaxed_in": "r²SCAN", "starting_structure": "a calculated one from the Open Quantum Materials Database"}, "ground_state": {"method": "r²SCAN", "program": "our DFT code", "energy_above_hull_meV_per_atom": 91, "magnetic_order": "none"}, "notes_on_the_results": {"notes": ["VASP then ran HSE06 on two of the defect's structures and on the perfect cell, with the atoms held. Those are the states that were stable in r²SCAN or might become so, and the hybrid hasn't tested any other charge. The valence-band top is the perfect cell's highest level, moved by HSE06's own step from its k-point to the true top, and the gap of 1.2 eV is HSE06's by our DFT code. These values leave out spin–orbit coupling, which hardly changes the ground state's gap. The step from the perfect cell's highest filled level to the valence-band top is 0.20 eV, by two HSE06 runs in our DFT code on r²SCAN's structures: the perfect supercell at its one k-point, and the crystal's own cell on a k-mesh. Having only one k-point shifts that level, usually downwards through the exact exchange, and counting the step from it cancels that error.", "A carrier that is widely spread in r²SCAN isn't shown to be localised in the hybrid. In so small a cell its exchange with itself and the size correction then make its level too deep, so that isn't settled. In our tests such acceptors came out 0.15 to 0.35 eV deeper than measured.", "As the Fermi level rises through the gap, the defect's charge goes from 0 to −1. (0/−1) isn't settled, and came out 0.15 eV above the valence-band top and 1.06 eV below the conduction-band bottom. No positive state was found to be stable in the gap.", "Counting from the valence-band top, the study from r²SCAN's energies, in the same gap, has (0/−1) not settled.", "At a charge of −1, it has 3 S at 2.25 Å and 1 Te at 2.58 Å, where Si had 3 S at 2.16 Å and 1 Te at 2.51 Å. At a charge of 0, with one unpaired electron and 77% of the atoms' spin on two Te, four Cu and one S, it has 3 S at 2.25 Å and 1 Te at 2.58 Å, where Si had 3 S at 2.16 Å and 1 Te at 2.51 Å.", "At a charge of 0 the structure wasn't relaxed in the hybrid, and may spread the hole too far in so polar a crystal, so its level may be deeper."]}, "run_times": {"this_property": ["Our DFT code, r²SCAN single point (8 atoms, 60 k-points): 6 s on 4 vCPUs (AMD EPYC 9R45).", "Our DFT code, HSE06 single point with band energies (8 atoms, 80 k-points, bands at 2 k-points): 82 s on 16 vCPUs (Intel Xeon).", "Our DFT code, r²SCAN single point with band energies (8 atoms, 5×5×5 k-mesh, bands at 4 k-points): 12 s on 4 vCPUs (Intel Xeon).", "Our DFT code, r²SCAN DFPT Γ-point phonons, permittivity and Born charges with their ground state (8 atoms, 245 k-points, further k-points of its own for the field's response): 90 s on 16 vCPUs (AMD EPYC).", "pydefect, finite-size charge corrections, 11 runs: 2 to 3 s each on 4 vCPUs, summing to 26 s.", "Our DFT code, HSE06 single point of the perfect supercell for the step to the valence-band top (48 atoms, 1 k-point): 2.0 min on 16 vCPUs (Intel Xeon).", "Our DFT code, HSE06 single point with band edges for the step to the valence-band top (8 atoms, 125 k-points): 32 s on 16 vCPUs (Intel Xeon).", "Its runs, timed or not, include those on the perfect crystal, and the semilocal search for the defect's structures."]}}